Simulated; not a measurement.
{"material": "amorphous Ti₈₈Ta₁₂ oxide", "nominal_atomic_percent": {"O": 67.32, "Ta": 3.92, "Ti": 28.76}, "how_its_cells_were_made": "The learned potential PET-MAD-S 1.6 cooled 6 melts of about 101 atoms (starting temperature 2800 to 3400 K) at 62 to 74 K/ps, with its pressure corrected to DFT's, to 45% of their starting temperature, and then to 300 K in a few ps. VASP, in r²SCAN+rVV10 without spin, then relaxed each glass's atoms and volume at 0 K. Springs kept the hot anions from pairing. So fast a quench leaves more disorder than a real glass has, and the composition may really crystallise or unmix.", "cell": "Number 4 of 6. One cell's values scatter about the glass's.", "atoms_in_the_cell": {"O": 68, "Ta": 4, "Ti": 29}, "structure": {"method": "A learned potential's quench, last relaxed in r²SCAN+rVV10 by our DFT code.", "cubic_cell_side_angstrom": 10.554, "positions_angstrom": {"O": [[5.97, 6.62, 6.58], [4.85, 4.54, 8.49], [0.7, 5.99, 2.66], [7.03, 5.4, 8.64], [9.28, 2.4, 6.14], [5.03, 8.89, 6.6], [3.83, 6.29, 5.13], [3.37, 9.73, 0.6], [10.37, 8.29, 4.29], [5.48, 8.14, 1.09], [5.11, 5.7, 0.19], [10.26, 6.62, 9.39], [1.68, 3.59, 1.69], [9.24, 4.33, 3.95], [1.91, 9.66, 3.0], [3.29, 0.55, 6.41], [9.91, 10.5, 2.87], [1.25, 8.55, 9.38], [8.14, 6.75, 3.4], [0.63, 0.1, 0.46], [5.88, 0.27, 10.17], [4.39, 3.89, 6.26], [6.42, 8.6, 9.1], [7.34, 1.83, 3.31], [5.72, 7.07, 3.21], [6.93, 2.9, 7.03], [8.18, 5.21, 6.5], [10.4, 9.24, 7.14], [2.41, 8.43, 6.21], [4.76, 2.77, 3.77], [4.89, 10.24, 3.43], [3.16, 7.22, 0.18], [2.56, 1.45, 2.79], [8.52, 0.07, 5.23], [0.23, 2.44, 3.52], [7.71, 6.56, 0.52], [6.96, 4.44, 1.86], [7.1, 10.23, 7.51], [1.83, 2.76, 6.51], [10.33, 4.57, 7.63], [6.25, 4.82, 4.87], [2.5, 3.69, 8.6], [4.65, 1.54, 1.54], [2.58, 3.91, 3.99], [8.95, 9.19, 9.91], [3.79, 3.49, 0.35], [0.87, 0.39, 5.26], [1.8, 5.3, 10.24], [8.4, 1.36, 8.58], [4.24, 4.94, 2.52], [7.5, 8.28, 5.37], [8.43, 0.74, 0.43], [0.69, 4.83, 5.34], [6.55, 2.95, 10.25], [6.0, 0.99, 5.71], [8.74, 4.36, 9.83], [8.1, 9.08, 2.26], [2.6, 5.96, 7.52], [4.64, 1.69, 8.28], [8.5, 7.45, 7.82], [1.48, 0.48, 8.15], [9.2, 2.95, 1.44], [0.31, 8.13, 1.29], [3.79, 9.8, 8.74], [0.24, 2.59, 9.83], [2.88, 7.39, 2.81], [2.72, 1.57, 9.94], [4.33, 7.22, 8.58]], "Ta": [[8.99, 2.51, 10.13], [0.8, 4.25, 3.43], [6.14, 4.55, 7.0], [4.27, 6.7, 1.82]], "Ti": [[2.09, 10.37, 9.89], [3.5, 10.46, 2.31], [1.46, 9.94, 6.59], [7.2, 7.53, 1.91], [0.9, 0.76, 3.53], [3.66, 5.57, 9.26], [1.86, 3.4, 10.41], [7.44, 10.35, 9.43], [4.27, 4.56, 4.62], [6.79, 4.96, 0.05], [2.74, 1.9, 7.84], [4.87, 0.16, 7.08], [4.65, 8.63, 9.85], [7.87, 1.27, 6.59], [1.17, 7.09, 10.51], [1.04, 7.85, 2.99], [9.62, 10.02, 1.1], [3.57, 3.07, 2.22], [1.55, 4.46, 7.08], [3.75, 7.31, 6.63], [9.5, 4.12, 5.82], [9.95, 8.36, 8.61], [8.79, 9.22, 4.18], [5.02, 2.0, 10.25], [8.1, 3.4, 2.76], [6.75, 8.22, 7.2], [6.83, 6.61, 4.61], [5.73, 1.27, 3.9], [8.86, 5.63, 8.37]]}}, "density": {"method": "The volume that VASP's r²SCAN+rVV10 gave after the learned potential's quench.", "known_error": "It was 4% from the measured density (root mean square) in 45 oxide glasses and dense films.", "g_per_cm3": 4.52}, "thermal_conductivity": {"method": "Calculated by the harmonic theory of Allen and Feldman, in r²SCAN+rVV10 without spin, by our plane-wave PAW DFT code. That relaxed the cell's atoms again at its volume, to 0.003 eV/Å, and found its force constants by perturbation theory, at 500 eV and Γ. They were interpolated to 4×4×4 wavevectors, with the long-ranged forces of the Born charges. A mode's diffusivity sums its couplings to the others by the heat flux, and we gave that sum's delta function a Gaussian's standard deviation of 1.2 meV, which is four spacings of the lower half of the modes. The modes have Bose–Einstein statistics, and the structure is frozen at every temperature. Anharmonicity, the long free paths of sound waves, any electrons' heat and a film's interfaces are left out.", "known_error": "It usually reads low, and it failed its check on films. For about 55 bulk oxide glasses at room temperature, it gave a median 0.8 of the measured value, and 0.65 to 1.1 for eight in ten. About a quarter of those were measured as diffusivities, which we multiplied by our own heat capacities. For 19 oxide and nitride films the median was 0.8 too, but that range was 0.5 to 1.6, and it predicted the changes between one laboratory's films no better than assuming none. In–Zn and In–Ga–Zn oxides read 0.45 to 0.75, and no oxide of Hf or Zr could be checked. Other temperatures are nearly unchecked, and the cold values can be much lower still, as Si₃N₄'s was at 100 K.", "at_300_k_w_per_m_k": 1.04, "along_x_y_and_z_at_300_k_w_per_m_k": [0.988, 1.14, 1.0], "by_temperature_w_per_m_k": {"100 K": 0.466, "150 K": 0.686, "200 K": 0.846, "250 K": 0.962, "300 K": 1.04, "400 K": 1.15, "500 K": 1.21, "600 K": 1.25}}, "dielectric_response": {"method": "Perturbation theory in r²SCAN+rVV10 by our DFT code, on a shifted 2×2×2 mesh, with the ions' part from the harmonic modes at Γ. One soft mode can dominate that part in a cell.", "known_error": "These weren't themselves checked against measurements. In 356 oxide cells both constants were a median 2% above those of a method in VASP, whose static constant erred by about 25% against measured oxides. That one was 1.6 to 1.8 times too high for five of nine films with much La or Zr, and only 0.4 to 0.6 of the four highest measured constants, those of Nb₂O₅, SrTa₂O₆, LaLuO₃ and a bismuth borate.", "electronic_dielectric_constant": 5.44, "static_dielectric_constant": 33.6, "mean_born_charges_e": {"O": -2.64, "Ta": 6.64, "Ti": 5.27}}, "run_times": ["r²SCAN+rVV10 relaxation, perturbation theory with a field and Allen–Feldman sums in our DFT code (101 atoms): 608 s on 16 vCPUs (AMD EPYC)."]}